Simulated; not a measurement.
{"formula": "Ca2Pt4Ga3Sb", "space_group": "P-4m2", "property": "Bader charges", "method": {"name": "r²SCAN, with Bader's analysis of the density", "program": "our DFT code", "known_error": "In our tests on over 100 crystals, our DFT code's and VASP's mean charges of an element differed by 0.01 e in the median, and by about 0.3 e at most, in perchlorates, where our DFT code's match a calculation with all the electrons."}, "notes": ["Sites are numbered by element in the order of the structure's list, and are given only where an element's atoms differ by 0.05 e or more.", "A Bader charge is not an oxidation state: in a salt it's usually smaller, and in an alloy it also counts how the atoms share the space.", "Our own script averages the atoms' charges, and gives any maximum of the density on a bond between two like atoms of a non-metal or metalloid to those atoms.", "Electrons between the atoms, as in an electride, count as an atom's unless the density has a maximum there.", "The values leave out spin–orbit coupling."], "structure": {"cell": {"a": 4.367, "c": 10.318}, "sites": [["Ca", "2g", 0, 0.5, 0.239], ["Pt", "1a", 0, 0, 0], ["Pt", "1b", 0.5, 0.5, 0], ["Pt", "2g", 0, 0.5, 0.6401], ["Ga", "1c", 0.5, 0.5, 0.5], ["Ga", "2g", 0, 0.5, 0.8779], ["Sb", "1d", 0, 0, 0.5]], "relaxed_in": "r²SCAN", "starting_structure": "a calculated one from the Alexandria database"}, "values": {"mean_charges_e": {"Ca": 1.48, "Pt": -1.23, "Ga": 0.53, "Sb": 0.37}, "charges_of_unlike_sites_e": {"Pt1": -1.01, "Pt2": -1.01, "Pt3": -1.45}, "mean_basin_volumes_Å3": {"Ca": 13.9, "Pt": 25.9, "Ga": 14.6, "Sb": 21.6}}, "ground_state": {"method": "r²SCAN", "program": "our DFT code", "energy_above_hull_meV_per_atom": 57, "magnetic_order": "none"}, "run_times": {"this_property": ["Our DFT code, r²SCAN single point with Bader charges (10 atoms, 432 k-points): 48 s on 4 vCPUs (AMD EPYC)."]}}